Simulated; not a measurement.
{"film": "amorphous InGaZnO₄ (cooled at 270 K/ps)", "defect": "one added H", "method": "Plane-wave PAW DFT in VASP 6.6.1, with the potentials In_d, Ga_d_GW, Zn, O and H, at 450 eV, in a periodic amorphous cell of about 72 metal atoms, made self-consistent at the one k-point (¼, ¼, ¼). Each run begins with a rough one in PBEsol, which in a charged cell gives a BRMIX warning, as it starts from neutral atoms. Every run is a single point at a structure that r²SCAN relaxed in our DFT code, in a cell that a learned potential had quenched. A defect's structure is a minimum from a search about one site. It needn't be the lowest there, nor its charge the stable one. The cell has one defect for about 100 O, and a uniform background cancels any charge. Its O are matched to the perfect film's by the least movement, which also names any vacant site, and a distance from the defect is from the nearest of that site and its H. r²SCAN and LAK are meta-GGAs, and HSE06 is a screened hybrid. A shift is a core electron's binding energy, as XPS sees it, less its element's mean in the perfect cell. An initial-state shift has no hole, and is that of the depth of r²SCAN's 1s level, for the metals too. A shift with the hole comes from the cost in total energy of taking an electron from one atom's O 1s, In 3d, Ga 2p or Zn 2p shell and out of the cell, while the valence electrons relax, without spin, and the atoms and the other core electrons are held. That cost less the 1s level's depth is set against its mean over eight O, or two atoms of that metal, drawn at random from the perfect cell, and the difference is added to the initial-state shift. A defect's cell is aligned with the perfect one on the levels of the half of the atoms that lie furthest from the defect. The atoms described are any hydroxyl's O, the nearest metal to any H on metal and, where electrons are trapped, the nearby metal or pair of metals whose spheres gain most s electrons in r²SCAN. Beside an H, those must also match the metals that hold the electrons in our DFT code. If that leaves no O or no metal, the most changed one is added, which is that within 4 Å whose 1s level the defect moves most, up or down. In, Ga and Zn count as bonded to O within 2.65, 2.35 and 2.5 Å, and to H within 2.45, 2.2 and 2.25, and H to O within 1.3.", "film's_making": "The film is modelled by 8 cubic, periodic and stoichiometric cells of 168 atoms, with no surface and no hydrogen of their own. A learned potential cooled each from a melt, at 270 K/ps from 1,900 to 700 K, at no pressure. r²SCAN relaxed the cells to zero pressure, though a cube keeps a shear stress of about 1 GPa, and aged them: it put a vacancy (neutral, and +2) or a proton at each O, or a hydride beside each metal atom, relaxed, undid that and relaxed again, and kept any form that was over 0.04 eV lower with no O–O or metal–metal bond. A wider search can still find lower ones. A sputtered or ALD film isn't made so, and its structure may differ.", "known_errors": "An initial-state shift can have the wrong sign beside a defect: in our first 450 or so defects, r²SCAN's hole added 0.4 to 1.0 eV at a hydroxyl, and took 0.3 to 1.0 eV from a metal with trapped electrons, 0.2 ± 0.1 from a hydride's metal and 0.1 ± 0.2 from an O beside a vacancy. Beside a charged defect that was alone, with no free carriers, the shifts would be roughly 0.2 eV higher for each positive charge and lower for each negative one, which can be 100% of them, and that isn't added. The few drawn atoms leave the zero of the shifts with a hole unsure by about 0.04 eV, or 8% of a shift of 0.5 eV. In five defects' cells, a cutoff of 600 eV or four k-points moved r²SCAN's shifts by at most 0.01 eV, or 2% of their mean size. Between gases, such shifts were within about 5% of those of PySCF with all electrons, though each metal had only two or three gases. No larger cell was tried, and no second code has repeated a film.", "lab_check": "Against hydroxyls' measured O 1s shifts in eight crystalline hydroxides and oxyhydroxides, r²SCAN's were 14% (0.16 eV) off on average, mostly too small, which passes our bar of 25%. LAK's and HSE06's were 12% off. In amorphous InGaZnO₄, ZnGa₂O₄ and ZnAl₂O₄, seven separations of O 1s from a metal's line, less the same in that metal's own oxide, were 92% (0.23 eV) off in r²SCAN, which misses that bar, though the sources themselves scatter by 0.1 to 0.3 eV. The shifts of metal–metal bonds in GaSe and InSe had the right sign and were 33% too small, but are too few for a test. No shift at a vacancy or a hydride was checked.", "series": "XPS shifts: added H atoms in amorphous InGaZnO₄ (cooled at 270 K/ps)", "cell": {"name": "cell 3, site 167", "atoms_with_no_defect": "In24 Ga24 Zn24 O96", "side_Å": 13.01, "film's_density_g/cm³": 5.75}, "charge": "−1", "hydrogen_is": "H on metal", "atoms_within_4_Å_of_the_defect_or_described_below,_by_their_numbers_in_this_cell,_xyz_in_Å": "H 168: 0.00 0.00 0.00; Ga 34: 1.23 0.56 0.83; Zn 67: -1.68 1.11 -1.16; O 163: -0.36 0.46 2.34; Zn 65: 1.21 0.41 -2.11; O 167: -0.60 -0.02 -2.39; O 150: 2.47 0.24 -0.60; O 103: 1.35 2.48 0.66; O 157: 0.21 -2.76 -0.89; O 123: -2.03 2.16 0.47; In 7: -1.38 -1.92 -1.98; Ga 36: -1.39 -1.07 2.54; O 148: -2.96 -0.47 -0.77; O 158: -1.33 -2.51 1.44; O 125: 2.32 0.03 2.24; O 122: -0.27 2.81 -1.66; Ga 43: 0.43 -3.23 0.91; Zn 53: -2.06 1.64 2.33; O 105: 2.44 -2.74 0.50; In 18: 3.30 -1.60 -1.19; O 77: 2.41 -0.91 -2.97; In 22: -0.82 3.86 0.13; In 6: 1.80 3.32 -1.31; Zn 56: 2.64 -1.95 2.28", "about_this_form": ["This form came from a search for H on metal, which usually isn't the lowest at this charge: in r²SCAN a hydroxyl beside a metal–metal bond is often lower."], "atoms": [{"line": "O 1s of atom 163", "is": "the most changed O within 4 Å", "neighbours_(and_how_many_O_each_metal_has)": "Ga at 1.86 Å (4 O), Zn at 1.95 Å (4 O), Zn at 2.06 Å (4 O), Ga at 2.20 Å (4 O)", "from_the_defect_Å": 2.41, "in_the_perfect_film": "Ga at 1.90 Å (4 O), Ga at 1.90 Å (4 O), Zn at 2.08 Å (4 O), Zn at 2.26 Å (4 O)", "moved_from_there_Å": 0.23, "initial-state_shift_in_r²SCAN_eV": -0.09, "of_which_the_change_from_the_perfect_film_eV": -0.92, "shift_with_the_hole_eV": {"r²SCAN": -0.05, "LAK": -0.08, "HSE06": -0.06}}, {"line": "Ga 2p of atom 34", "is": "the nearest metal to an H on metal", "neighbours": "O at 1.86, 1.92, 1.93 and 2.20 Å; H at 1.59 Å; nearest metal Zn at 2.94 Å", "from_the_defect_Å": 1.59, "in_the_perfect_film": "O at 1.79, 1.82, 1.88 and 1.90 Å; nearest metal Zn at 3.07 Å", "moved_from_there_Å": 0.27, "initial-state_shift_in_r²SCAN_eV": -0.15, "of_which_the_change_from_the_perfect_film_eV": -0.42, "shift_with_the_hole_eV": {"r²SCAN": -0.32, "LAK": -0.31, "HSE06": -0.34}}], "other_atoms_within_4_Å": {"columns": "the atom (and its neighbours), its distance from the defect in Å, its initial-state shift in r²SCAN, and the change in that from the perfect film, in eV", "rows": ["Zn 67 (5 O) 2.32 -0.06 -0.12", "Zn 65 (4 O) 2.46 0.09 0.08", "O 167 (In2Zn2) 2.47 -0.14 -0.07", "O 150 (InGaZn) 2.55 -0.71 -0.54", "O 103 (In2Ga2, was InGa2) 2.90 0.68 -0.24", "O 157 (InGa2) 2.90 -0.34 -0.11", "O 123 (InZn3) 3.00 -0.02 -0.15", "In 7 (6 O) 3.09 -0.42 -0.06", "Ga 36 (4 O) 3.09 0.01 -0.26", "O 148 (InGaZn2) 3.09 0.00 -0.05", "O 158 (Ga2Zn) 3.18 -0.01 -0.10", "O 125 (Ga2Zn) 3.23 -0.06 -0.18", "O 122 (In2GaZn) 3.27 0.00 -0.08", "Ga 43 (5 O) 3.39 -0.28 -0.03", "Zn 53 (4 O) 3.51 0.10 -0.39", "O 105 (In2GaZn) 3.70 -0.28 -0.18", "In 18 (5 O) 3.85 0.13 -0.12", "O 77 (In3Zn) 3.94 -0.07 -0.25", "In 22 (6 O, was 5 O) 3.95 -0.18 -0.11", "In 6 (5 O) 3.99 0.41 0.00", "Zn 56 (4 O) 4.00 0.09 -0.18"]}, "initial-state_shifts_in_r²SCAN_of_the_cell's_96_O": {"mean_change_from_the_perfect_film_of_the_12_within_4_Å_eV": -0.24, "greatest_eV": {"here": 0.98, "at_the_same_sites_in_the_perfect_film": 1.0}, "number_over_+0.8_eV": {"here": 3, "at_the_same_sites_in_the_perfect_film": 6}}, "rough_addition_to_the_shifts_beside_the_defect_if_it_were_alone,_with_no_background_or_free_carriers,_as_a_point_charge_in_the_film's_calculated_static_permittivity_eV": -0.21, "mean_seconds_for_one_hole_on_16_vCPUs,_with_the_last_two_starting_from_r²SCAN's_orbitals": {"the start in PBEsol": 260, "r²SCAN": 397, "LAK": 535, "HSE06": 2642}, "run_times": ["r²SCAN ground state, with core levels and field gradients, in VASP, 2 runs (168 to 169 atoms): 477 to 626 s each on 16 vCPUs (AMD EPYC).", "single points with a core hole in r²SCAN, then LAK, then HSE06, in VASP, 2 runs (169 atoms): 3,829 to 3,844 s each on 16 vCPUs (AMD EPYC, Intel Xeon).", "LAK ground state, with core levels and field gradients, in VASP (169 atoms): 1,188 s on 16 vCPUs (Intel Xeon).", "HSE06 ground state, with core levels and field gradients, in VASP (169 atoms): 2,233 s on 16 vCPUs (AMD EPYC)."]}